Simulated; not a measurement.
{"formula": "Nd3MnAlS7", "space_group": "P6_3", "property": "electronic permittivity and Born charges", "method": {"name": "HSE06 perturbation theory, with the ions held, on the structure from r²SCAN, in its magnetic order", "program": "our DFT code", "known_error": "In our tests of HSE06 on 15 magnetic insulators, beside four in which it gave no value or didn't finish, the electronic permittivity was typically 6% from the measured one, and no crystal's mean error was much over 10%, except in two compounds of Eu, whose values were 20 and 51% too high, but no tested crystal had 4f in the core."}, "notes": ["The indices and the reflectance, at normal incidence, hold well below the gap and above the vibrations, and the polarisability is by Clausius and Mossotti's relation. A single permittivity is a mean over directions, and the single index and the reflectance follow from the mean electronic permittivity. The principal indices are listed lowest first, and the birefringence is their spread.", "Tensors have x along a and y in the plane of a and b, and a Born tensor is that of the atom at its site's listed position, with a row for each direction of the field. An element's sites are numbered in the structure's order.", "The structure's stability wasn't tested in HSE06.", "The remaining notes are on the crystal's structure and ground state.", "Nd is calculated as trivalent, with its 4f electrons held in the core, so their moment and levels are left out. Its PAW file is pslibrary's, regenerated with an added f projector that was set by agreement with VASP.", "r²SCAN can choose the wrong magnetic order, or give one to a crystal that really has none."], "caution": "Some of these results are doubtful; see the notes after them.", "structure": {"cell": {"a": 10.009, "c": 6.146}, "sites": [["Nd", "6c", 0.1466, 0.3774, 0], ["Mn", "2a", 0, 0, 0.3016], ["Al", "2b", "1/3", "2/3", 0.4213], ["S", "2b", "1/3", "2/3", 0.783], ["S", "6c", 0.0951, 0.2373, 0.565], ["S", "6c", 0.0981, 0.5776, 0.2735]], "relaxed_in": "r²SCAN", "starting_structure": "a calculated one from the Materials Project"}, "values": {"electronic_permittivity": 6.28, "refractive_index": 2.51, "principal_refractive_indices": [2.502, 2.502, 2.517], "birefringence": 0.015, "reflectance_below_the_gap": 0.185, "electronic_polarisability_Å3_per_formula_unit": 40.6, "electronic_permittivity_tensor": [[6.26, 0, 0], [0, 6.26, 0], [0, 0, 6.33]], "born_charges_e": [{"site": "Nd", "mean": 4.12, "tensor": [[3.58, -0.14, 0.22], [-0.06, 5.01, 0.52], [0.24, 0.1, 3.76]]}, {"site": "Mn", "mean": 2.24, "tensor": [[1.96, -0.01, 0], [0.01, 1.96, 0], [0, 0, 2.81]]}, {"site": "Al", "mean": 2.59, "tensor": [[2.38, 0.07, 0], [-0.07, 2.38, 0], [0, 0, 3.0]]}, {"site": "S1", "mean": -2.35, "tensor": [[-2.2, -0.02, 0], [0.02, -2.2, 0], [0, 0, -2.65]]}, {"site": "S2", "mean": -2.62, "tensor": [[-2.75, -0.06, 0.11], [-0.15, -2.27, -0.37], [0.04, -0.21, -2.84]]}, {"site": "S3", "mean": -2.32, "tensor": [[-2.58, 0.23, 0.23], [0.27, -2.42, -0.16], [0.36, -0.14, -1.97]]}]}, "ground_state": {"method": "r²SCAN", "program": "our DFT code", "energy_above_hull_meV_per_atom": 0, "magnetic_order_without_4f_moments": "antiferromagnetic"}, "notes_on_the_results": {"notes": ["The field's k-mesh was a little too coarse. So HSE06's response is corrected by half of the change that PBEsol+U shows from that mesh to a converged one, since HSE06's electronic permittivity changed by about that share in our tests. Uncorrected, the mean electronic permittivity is 6.19.", "The remaining notes are on the crystal's structure and ground state.", "Without a U, the gap in r²SCAN of a compound with moments on an open d shell can be several times too narrow."]}, "run_times": {"this_property": ["Our DFT code, HSE06 single point (24 atoms, 12 k-points, spin-polarised): 3.1 min on 16 vCPUs (Intel Xeon).", "Our DFT code, HSE06 DFPT permittivity and Born charges with their ground state (24 atoms, 12 k-points, spin-polarised): 26 min on 32 vCPUs (Intel Xeon).", "Our DFT code, PBEsol+U single point (24 atoms, 36 k-points, spin-polarised): 78 s on 4 vCPUs (Intel Xeon).", "Our DFT code, PBEsol+U single point (24 atoms, 96 k-points, spin-polarised): 33 s on 16 vCPUs (AMD EPYC).", "Our DFT code, PBEsol+U single point with band energies, 4 runs (24 atoms, 96 k-points, spin-polarised): from 38 s (bands at 21 k-points) to 3.2 min (bands at 88 k-points) on 16 vCPUs, summing to 6.3 min.", "Our DFT code, PBEsol+U DFPT permittivity and Born charges with their ground state (24 atoms, 12 k-points, spin-polarised): 70 s on 16 vCPUs (AMD EPYC).", "Our DFT code, PBEsol+U DFPT permittivity and Born charges with their ground state (24 atoms, 45 k-points, 288-point k-mesh for the field's response in a reduced basis, spin-polarised): 8.5 min on 32 vCPUs (Intel Xeon).", "Together these used 22 vCPU-hours."]}}